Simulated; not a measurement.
{"formula": "Mg3CrTa3N8", "space_group": "R-3m", "property": "magnetic ground state among collinear orders", "method": {"name": "r²SCAN", "program": "dft", "known_error": "On insulators without a U in our tests, it told rightly whether a magnet has a net moment or is an antiferromagnet in 124 of 135, missed measured ordered moments by 0.4 μB on average, and gave an order to 9 of 22 that really have none. Its competing phases and elements may have used any of our builds. Put on one zero, their energies agreed within 0.13 meV per atom in nine of ten, but about one magnetic run in fifty ended in another state."}, "notes": ["The moments are spins alone, and a site's is that within a sphere whose radius is about 0.4 of its atom's shortest bond.", "The values with spin–orbit coupling rest on a further run, with no atom moved and the spins started along c. All the others leave it out."], "caution": "Some of these results are doubtful; see the notes after them.", "values": {"magnetic_order": "antiferromagnetic", "kind_of_order_is_decided_in_this_method": true, "net_moment_μB_per_formula_unit": 0.0, "site_moments_μB": {"Cr": [2.31, -2.31]}, "with_spin_orbit": {"sizes_of_spin_moments_μB": {"Cr": 2.31}}, "without_it_on_the_same_k_points": {"sizes_of_spin_moments_μB": {"Cr": 2.31}}, "list_of_orders": [{"order": "the ground state's order (spins opposed in 2/3 of the Cr–Cr pairs at 6.10 Å and 2/3 at 6.16 Å)", "energy_meV_per_magnetic_atom": -23}, {"order": "spins opposed in 2/3 of the Cr–Cr pairs at 6.10 Å and 1/3 at 6.16 Å", "energy_meV_per_magnetic_atom": -21}, {"order": "spins opposed in none of the Cr–Cr pairs at 6.10 Å and all at 6.16 Å", "energy_meV_per_magnetic_atom": -7.7}, {"order": "parallel spins", "energy_meV_per_magnetic_atom": 0}]}, "structure": {"cell": {"a": 6.093, "c": 15.155}, "sites": [["Mg", "9d", 0.5, 0, 0.5], ["Cr", "3a", 0, 0, 0], ["Ta", "9e", 0.5, 0, 0], ["N", "6c", 0, 0, 0.2538], ["N", "18h", 0.1659, 0.8341, 0.0735]], "relaxed_in": "r²SCAN", "starting_structure": "a calculated one from the Alexandria database"}, "ground_state": {"method": "r²SCAN", "program": "dft", "energy_above_hull_meV_per_atom": 83}, "notes_on_the_results": {"notes": ["By their coarse meshes of k-points, the list's energies can be several meV off.", "Spins are opposed in 2/3 of the Cr–Cr pairs at 6.09 Å and in 2/3 at 6.16 Å. The spins form alternating (012) layers, 4.3 Å apart. With its spins parallel, the net moment is 3.00 μB per formula unit, which counts the spin outside the spheres too.", "This is the lowest state found from five collinear starts. The list's distances and energies, per Cr, are from rougher runs with fewer k-points, on the structure relaxed from parallel spins. With the two compared states relaxed and with the full k-points, this state lies 23 meV per Cr below parallel spins. The list leaves out the state without moments, which lies at +1798. In the list, the state at 0 is a metal.", "By our own fit to the orders' energies, the Cr–Cr pairs at 6.10 Å favour opposed spins, yet this order has 1/3 of them parallel. So a non-collinear order, which this search leaves out, may be lower.", "Without a U, the gap in r²SCAN of a compound with moments on an open d shell can be several times too narrow."]}}